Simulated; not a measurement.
{"material": "amorphous Ho₀.₉Zr₀.₁O₁.₅₅ on 4H-SiC", "family": "amorphous insulators on GaN and silicon carbide", "design": {"channel": "4H-SiC", "host": "Ho", "guest": "Zr", "share": 0.1, "nitrogen": 0}, "what": "one periodic stack of amorphous Ho₀.₉Zr₀.₁O₁.₅₅ and 4H-SiC(0001), with two interfaces", "formula": "Ho32Zr4C120H24O68Si120", "method": "Quenched from the melt with the learned potential PET-MAD, and partly relaxed in r²SCAN (our DFT code) with the channel's inner planes held. The barriers use this stack's line-up, HSE06 edges for the channel, and dielectric-dependent PBE0 edges for the vibrating glass. The channel is two mirrored halves, whose backs are capped with hydrogen and face each other across a gap.", "check_against_measurements": {"summary": "Barriers for holes were compared with 18 photoemission values from three groups, mostly of simple oxides on GaN. A change of insulator within one group's values was 0.63 eV off, against 1.03 eV for predicting no change, but among the metal oxides alone it was hardly better than predicting no change. Barriers for electrons failed the same check (1.6 eV off, no better than no change), and oxynitrides, the interface's own dipole and the other properties are unchecked.", "properties": {"barrier for holes": {"bar": "missed, with an error in a change of 0.63 eV, where 0.5 was allowed and predicting no change gives 1.03", "least_change_taken_as_resolved": "0.65 eV"}}, "failed": {"barrier for electrons": "an error in a change of 1.63 eV, against a bar of 0.50 and 1.60 for predicting no change"}}, "known_limit": "Against 12 measured cases on GaN and SiC, ten of this method's conduction edges were within about 0.8 eV, as often high as low. MgO's was about 3 eV too low, and that of an oxide of Al and Ti 1.5 eV too high. So a change in the barrier for electrons between insulators was no better than predicting none. Where our DFT code holds a lanthanide's 4f shell in the core, it uses pslibrary's PAW files with an added f projector. That projector was set by agreement with VASP, so a repeat in VASP isn't wholly independent.", "caveats": ["The learned potential treated Ho as Y. DFT has Ho with its 4f shell in the core, so the edges leave out any 4f levels.", "By our own rule, a cell is partly crystallised if its cations' strongest Bragg peak is over half a perfect crystal's. Glassy ones have 0.15 to 0.4 of it, and some lie between.", "The hybrid's gaps of these glasses can miss those of real films by about 2 eV either way. Silica's is 9.9 eV against a measured 8.9 (Afanas'ev and Stesmans, 2000), and MgO's barriers on GaN are 2.3 eV for holes and 0.1 for electrons, against a measured 1.2 and 2.8 (Supardan and colleagues, 2019)."], "quench_ps": 13.8, "partly_crystallised": false, "strongest_bragg_peak_of_the_cations": 0.496, "barriers_ev": {"electrons": 0.254, "holes": 2.33}, "r2scan_gap_at_one_k_point_ev": 1.519, "largest_force_left_ev_angstrom": 0.169, "structure_from_learned_potential": {"lattice_angstrom": [[9.228, 5.328, 0.0], [-9.228, 5.328, 0.0], [0.0, 0.0, 44.949]], "sites_fractional": [["Si", 0.0009, 0.5011, 0.6103], ["Si", 0.1707, 0.8341, 0.6119], ["Si", 0.0057, 0.0047, 0.6105], ["Si", 0.1694, 0.3389, 0.6097], ["Si", 0.3405, 0.6696, 0.6105], ["Si", 0.3457, 0.1761, 0.6109], ["Si", 0.5068, 0.5045, 0.6097], ["Si", 0.6727, 0.8355, 0.61], ["Si", 0.505, 0.0059, 0.6117], ["Si", 0.6721, 0.3365, 0.6095], ["Si", 0.8368, 0.6683, 0.6099], ["Si", 0.8352, 0.1673, 0.6096], ["C", 0.1709, 0.6683, 0.5971], ["C", 0.3366, 0.0026, 0.5974], ["C", 0.1736, 0.1715, 0.597], ["C", 0.338, 0.5038, 0.5958], ["C", 0.5048, 0.8381, 0.5971], ["C", 0.507, 0.338, 0.5954], ["C", 0.6723, 0.6703, 0.5955], ["C", 0.8384, 0.0019, 0.5958], ["C", 0.6686, 0.1684, 0.5959], ["C", 0.8372, 0.5028, 0.5957], ["C", 0.005, 0.836, 0.5969], ["C", 0.0016, 0.336, 0.5957], ["Si", 0.1674, 0.6669, 0.5543], ["Si", 0.3337, 0.0003, 0.5545], ["Si", 0.1679, 0.1674, 0.5543], ["Si", 0.3339, 0.5008, 0.5539], ["Si", 0.5007, 0.8343, 0.5543], ["Si", 0.5009, 0.3339, 0.5537], ["Si", 0.6677, 0.6673, 0.5537], ["Si", 0.8342, 0.0001, 0.5539], ["Si", 0.6664, 0.1666, 0.5539], ["Si", 0.8338, 0.5003, 0.5537], ["Si", 0.0009, 0.8339, 0.5543], ["Si", 0.0001, 0.3339, 0.5538], ["C", 0.1667, 0.5, 0.5398], ["C", 0.3333, 0.8333, 0.5398], ["C", 0.1667, 1.0, 0.5398], ["C", 0.3333, 0.3333, 0.5398], ["C", 0.5, 0.6667, 0.5398], ["C", 0.5, 0.1667, 0.5398], ["C", 0.6667, 0.5, 0.5398], ["C", 0.8333, 0.8333, 0.5398], ["C", 0.6667, 1.0, 0.5398], ["C", 0.8333, 0.3333, 0.5398], ["C", 0.0, 0.6667, 0.5398], ["C", 0.0, 0.1667, 0.5398], ["Si", 0.1667, 0.5, 0.4976], ["Si", 0.3333, 0.8333, 0.4976], ["Si", 0.1667, 1.0, 0.4976], ["Si", 0.3333, 0.3333, 0.4976], ["Si", 0.5, 0.6667, 0.4976], ["Si", 0.5, 0.1667, 0.4976], ["Si", 0.6667, 0.5, 0.4976], ["Si", 0.8333, 0.8333, 0.4976], ["Si", 0.6667, 1.0, 0.4976], ["Si", 0.8333, 0.3333, 0.4976], ["Si", 0.0, 0.6667, 0.4976], ["Si", 0.0, 0.1667, 0.4976], ["C", 0.1667, 0.6667, 0.4836], ["C", 0.3333, 0.0, 0.4836], ["C", 0.1667, 0.1667, 0.4836], ["C", 0.3333, 0.5, 0.4836], ["C", 0.5, 0.8333, 0.4836], ["C", 0.5, 0.3333, 0.4836], ["C", 0.6667, 0.6667, 0.4836], ["C", 0.8333, 0.0, 0.4836], ["C", 0.6667, 0.1667, 0.4836], ["C", 0.8333, 0.5, 0.4836], ["C", 0.0, 0.8333, 0.4836], ["C", 0.0, 0.3333, 0.4836], ["Si", 0.1667, 0.6667, 0.4416], ["Si", 0.3333, 0.0, 0.4416], ["Si", 0.1667, 0.1667, 0.4416], ["Si", 0.3333, 0.5, 0.4416], ["Si", 0.5, 0.8333, 0.4416], ["Si", 0.5, 0.3333, 0.4416], ["Si", 0.6667, 0.6667, 0.4416], ["Si", 0.8333, 0.0, 0.4416], ["Si", 0.6667, 0.1667, 0.4416], ["Si", 0.8333, 0.5, 0.4416], ["Si", 0.0, 0.8333, 0.4416], ["Si", 0.0, 0.3333, 0.4416], ["C", 1.0, 0.5, 0.4277], ["C", 0.1667, 0.8333, 0.4277], ["C", 0.0, 0.0, 0.4277], ["C", 0.1667, 0.3333, 0.4277], ["C", 0.3333, 0.6667, 0.4277], ["C", 0.3333, 0.1667, 0.4277], ["C", 0.5, 0.5, 0.4277], ["C", 0.6667, 0.8333, 0.4277], ["C", 0.5, 1.0, 0.4277], ["C", 0.6667, 0.3333, 0.4277], ["C", 0.8333, 0.6667, 0.4277], ["C", 0.8333, 0.1667, 0.4277], ["Si", 1.0, 0.5, 0.3856], ["Si", 0.1667, 0.8333, 0.3856], ["Si", 0.0, 0.0, 0.3856], ["Si", 0.1667, 0.3333, 0.3856], ["Si", 0.3333, 0.6667, 0.3856], ["Si", 0.3333, 0.1667, 0.3856], ["Si", 0.5, 0.5, 0.3856], ["Si", 0.6667, 0.8333, 0.3856], ["Si", 0.5, 1.0, 0.3856], ["Si", 0.6667, 0.3333, 0.3856], ["Si", 0.8333, 0.6667, 0.3856], ["Si", 0.8333, 0.1667, 0.3856], ["C", 0.1667, 0.6667, 0.3716], ["C", 0.3333, 0.0, 0.3716], ["C", 0.1667, 0.1667, 0.3716], ["C", 0.3333, 0.5, 0.3716], ["C", 0.5, 0.8333, 0.3716], ["C", 0.5, 0.3333, 0.3716], ["C", 0.6667, 0.6667, 0.3716], ["C", 0.8333, 0.0, 0.3716], ["C", 0.6667, 0.1667, 0.3716], ["C", 0.8333, 0.5, 0.3716], ["C", 0.0, 0.8333, 0.3716], ["C", 0.0, 0.3333, 0.3716], ["H", 0.1667, 0.6667, 0.3478], ["H", 0.3333, 0.0, 0.3478], ["H", 0.1667, 0.1667, 0.3478], ["H", 0.3333, 0.5, 0.3478], ["H", 0.5, 0.8333, 0.3478], ["H", 0.5, 0.3333, 0.3478], ["H", 0.6667, 0.6667, 0.3478], ["H", 0.8333, 0.0, 0.3478], ["H", 0.6667, 0.1667, 0.3478], ["H", 0.8333, 0.5, 0.3478], ["H", 0.0, 0.8333, 0.3478], ["H", 0.0, 0.3333, 0.3478], ["Si", 0.0015, 0.5045, 0.9978], ["Si", 0.1674, 0.8372, 0.9994], ["Si", 0.0003, 0.0016, 0.9993], ["Si", 0.1624, 0.3345, 0.9997], ["Si", 0.3326, 0.6717, 0.9998], ["Si", 0.3308, 0.1666, 0.9995], ["Si", 0.4977, 0.5048, 0.9998], ["Si", 0.6645, 0.8375, 0.0023], ["Si", 0.5032, 0.0069, 0.9995], ["Si", 0.6627, 0.3372, 0.9987], ["Si", 0.8292, 0.6734, 0.9975], ["Si", 0.8313, 0.1702, 0.9989], ["C", 0.1663, 0.6701, 0.0139], ["C", 0.3343, 0.0026, 0.014], ["C", 0.165, 0.1686, 0.0139], ["C", 0.3309, 0.5029, 0.0137], ["C", 0.4979, 0.8379, 0.0146], ["C", 0.4971, 0.3371, 0.0137], ["C", 0.6643, 0.6687, 0.0144], ["C", 0.8343, 0.0042, 0.0138], ["C", 0.6672, 0.1723, 0.014], ["C", 0.8324, 0.5054, 0.0118], ["C", 0.9987, 0.8349, 0.0135], ["C", 0.9974, 0.336, 0.0138], ["Si", 0.1665, 0.6671, 0.0556], ["Si", 0.3336, 0.0003, 0.0557], ["Si", 0.1663, 0.1668, 0.0557], ["Si", 0.3328, 0.5003, 0.0557], ["Si", 0.4998, 0.8341, 0.0561], ["Si", 0.4996, 0.334, 0.0556], ["Si", 0.6665, 0.667, 0.0561], ["Si", 0.8335, 0.0006, 0.0558], ["Si", 0.6669, 0.1679, 0.0556], ["Si", 0.8334, 0.5012, 0.0547], ["Si", 0.9997, 0.8332, 0.0554], ["Si", 0.9993, 0.3338, 0.0555], ["C", 0.1667, 0.5, 0.0699], ["C", 0.3333, 0.8333, 0.0699], ["C", 0.1667, 1.0, 0.0699], ["C", 0.3333, 0.3333, 0.0699], ["C", 0.5, 0.6667, 0.0699], ["C", 0.5, 0.1667, 0.0699], ["C", 0.6667, 0.5, 0.0699], ["C", 0.8333, 0.8333, 0.0699], ["C", 0.6667, 1.0, 0.0699], ["C", 0.8333, 0.3333, 0.0699], ["C", 0.0, 0.6667, 0.0699], ["C", 0.0, 0.1667, 0.0699], ["Si", 0.1667, 0.5, 0.112], ["Si", 0.3333, 0.8333, 0.112], ["Si", 0.1667, 1.0, 0.112], ["Si", 0.3333, 0.3333, 0.112], ["Si", 0.5, 0.6667, 0.112], ["Si", 0.5, 0.1667, 0.112], ["Si", 0.6667, 0.5, 0.112], ["Si", 0.8333, 0.8333, 0.112], ["Si", 0.6667, 1.0, 0.112], ["Si", 0.8333, 0.3333, 0.112], ["Si", 0.0, 0.6667, 0.112], ["Si", 0.0, 0.1667, 0.112], ["C", 0.1667, 0.6667, 0.1261], ["C", 0.3333, 0.0, 0.1261], ["C", 0.1667, 0.1667, 0.1261], ["C", 0.3333, 0.5, 0.1261], ["C", 0.5, 0.8333, 0.1261], ["C", 0.5, 0.3333, 0.1261], ["C", 0.6667, 0.6667, 0.1261], ["C", 0.8333, 0.0, 0.1261], ["C", 0.6667, 0.1667, 0.1261], ["C", 0.8333, 0.5, 0.1261], ["C", 0.0, 0.8333, 0.1261], ["C", 0.0, 0.3333, 0.1261], ["Si", 0.1667, 0.6667, 0.1681], ["Si", 0.3333, 0.0, 0.1681], ["Si", 0.1667, 0.1667, 0.1681], ["Si", 0.3333, 0.5, 0.1681], ["Si", 0.5, 0.8333, 0.1681], ["Si", 0.5, 0.3333, 0.1681], ["Si", 0.6667, 0.6667, 0.1681], ["Si", 0.8333, 0.0, 0.1681], ["Si", 0.6667, 0.1667, 0.1681], ["Si", 0.8333, 0.5, 0.1681], ["Si", 0.0, 0.8333, 0.1681], ["Si", 0.0, 0.3333, 0.1681], ["C", 1.0, 0.5, 0.1819], ["C", 0.1667, 0.8333, 0.1819], ["C", 0.0, 0.0, 0.1819], ["C", 0.1667, 0.3333, 0.1819], ["C", 0.3333, 0.6667, 0.1819], ["C", 0.3333, 0.1667, 0.1819], ["C", 0.5, 0.5, 0.1819], ["C", 0.6667, 0.8333, 0.1819], ["C", 0.5, 1.0, 0.1819], ["C", 0.6667, 0.3333, 0.1819], ["C", 0.8333, 0.6667, 0.1819], ["C", 0.8333, 0.1667, 0.1819], ["Si", 1.0, 0.5, 0.2241], ["Si", 0.1667, 0.8333, 0.2241], ["Si", 0.0, 0.0, 0.2241], ["Si", 0.1667, 0.3333, 0.2241], ["Si", 0.3333, 0.6667, 0.2241], ["Si", 0.3333, 0.1667, 0.2241], ["Si", 0.5, 0.5, 0.2241], ["Si", 0.6667, 0.8333, 0.2241], ["Si", 0.5, 1.0, 0.2241], ["Si", 0.6667, 0.3333, 0.2241], ["Si", 0.8333, 0.6667, 0.2241], ["Si", 0.8333, 0.1667, 0.2241], ["C", 0.1667, 0.6667, 0.2381], ["C", 0.3333, 0.0, 0.2381], ["C", 0.1667, 0.1667, 0.2381], ["C", 0.3333, 0.5, 0.2381], ["C", 0.5, 0.8333, 0.2381], ["C", 0.5, 0.3333, 0.2381], ["C", 0.6667, 0.6667, 0.2381], ["C", 0.8333, 0.0, 0.2381], ["C", 0.6667, 0.1667, 0.2381], ["C", 0.8333, 0.5, 0.2381], ["C", 0.0, 0.8333, 0.2381], ["C", 0.0, 0.3333, 0.2381], ["H", 0.1667, 0.6667, 0.2619], ["H", 0.3333, 0.0, 0.2619], ["H", 0.1667, 0.1667, 0.2619], ["H", 0.3333, 0.5, 0.2619], ["H", 0.5, 0.8333, 0.2619], ["H", 0.5, 0.3333, 0.2619], ["H", 0.6667, 0.6667, 0.2619], ["H", 0.8333, 0.0, 0.2619], ["H", 0.6667, 0.1667, 0.2619], ["H", 0.8333, 0.5, 0.2619], ["H", 0.0, 0.8333, 0.2619], ["H", 0.0, 0.3333, 0.2619], ["Ho", 0.9774, 0.1667, 0.8011], ["O", 0.8371, 0.6626, 0.6468], ["O", 0.8497, 0.5728, 0.766], ["O", 0.1725, 0.8279, 0.6491], ["O", 0.3145, 0.7858, 0.7062], ["Ho", 0.7422, 0.0383, 0.7431], ["O", 0.4048, 0.6786, 0.9095], ["O", 0.1706, 0.8424, 0.9633], ["O", 0.0473, 0.015, 0.8976], ["O", 0.6641, 0.7126, 0.8415], ["Ho", 0.3799, 0.6287, 0.8615], ["O", 0.2236, 0.3214, 0.9092], ["O", 0.579, 0.0479, 0.7094], ["O", 0.9444, 0.3546, 0.8054], ["Ho", 0.1854, 0.1692, 0.7403], ["O", 0.199, 0.193, 0.7989], ["O", 0.5055, 0.6473, 0.7073], ["O", 0.3708, 0.3959, 0.7492], ["O", 0.7638, 0.9214, 0.9139], ["O", 0.1792, 0.219, 0.6951], ["O", 0.1487, 0.7733, 0.9049], ["O", 0.6755, 0.8319, 0.6463], ["Ho", 0.9978, 0.8258, 0.9304], ["O", 0.0197, 0.5099, 0.9623], ["O", 0.7867, 0.9828, 0.7001], ["O", 0.8263, 0.1634, 0.9628], ["Ho", 0.5431, 0.8629, 0.6799], ["Ho", 0.055, 0.7457, 0.8612], ["Ho", 0.4081, 0.4274, 0.8005], ["Ho", 0.1995, 0.2065, 0.8672], ["O", 0.7818, 0.979, 0.789], ["Ho", 0.6025, 0.7411, 0.9392], ["O", 0.5152, 0.0092, 0.9635], ["Ho", 0.9811, 0.2372, 0.6799], ["O", 0.3902, 0.4262, 0.8522], ["O", 0.3399, 0.5932, 0.8043], ["Ho", 0.6107, 0.5454, 0.7342], ["O", 0.5098, 0.5065, 0.6452], ["Ho", 0.9279, 0.4025, 0.7415], ["O", 0.8329, 0.1623, 0.6452], ["Ho", 0.4204, 0.3318, 0.9334], ["O", 0.5112, 0.0166, 0.649], ["O", 0.3791, 0.1222, 0.7099], ["Ho", 0.6855, 0.2103, 0.9298], ["O", 0.3272, 0.1609, 0.9638], ["Ho", 0.8418, 0.9013, 0.8689], ["O", 0.8156, 0.6938, 0.9618], ["Ho", 0.8446, 0.8404, 0.6784], ["Ho", 0.4846, 0.0475, 0.8561], ["O", 0.6814, 0.3392, 0.6463], ["O", 0.6091, 0.6468, 0.7772], ["O", 0.4497, 0.1026, 0.7995], ["O", 0.8768, 0.553, 0.8387], ["Ho", 0.1664, 0.4935, 0.931], ["Ho", 0.3484, 0.8619, 0.9308], ["Zr", 0.2201, 0.0016, 0.8085], ["Ho", 0.4378, 0.0303, 0.7494], ["O", 0.9956, 0.5071, 0.6474], ["O", 0.9803, 0.1669, 0.8511], ["Ho", 0.9275, 0.345, 0.8605], ["Ho", 0.0257, 0.7521, 0.7374], ["O", 0.2863, 0.0675, 0.8519], ["O", 0.5046, 0.0413, 0.9035], ["O", 0.1813, 0.4846, 0.7003], ["O", 0.0113, 0.0045, 0.6474], ["O", 0.99, 0.8865, 0.8272], ["O", 0.3425, 0.6813, 0.9634], ["O", 0.4977, 0.8621, 0.7597], ["Ho", 0.6592, 0.502, 0.864], ["O", 0.5858, 0.3597, 0.9018], ["O", 0.0436, 0.9328, 0.7115], ["O", 0.6096, 0.3908, 0.6994], ["O", 0.1912, 0.8043, 0.8191], ["O", 0.9875, 0.2151, 0.7482], ["O", 0.3709, 0.1891, 0.6474], ["Zr", 0.176, 0.645, 0.676], ["O", 0.0002, 0.9998, 0.9632], ["Ho", 0.3508, 0.4342, 0.6784], ["O", 0.003, 0.5978, 0.7035], ["Ho", 0.1298, 0.5854, 0.8064], ["O", 0.6959, 0.2355, 0.8485], ["O", 0.8194, 0.3192, 0.6973], ["Ho", 0.2012, 0.0304, 0.6758], ["O", 0.3465, 0.674, 0.648], ["O", 0.2004, 0.9633, 0.7624], ["O", 0.1295, 0.6028, 0.758], ["Ho", 0.5664, 0.8075, 0.8026], ["Ho", 0.7005, 0.3062, 0.8028], ["O", 0.1559, 0.3329, 0.9636], ["Zr", 0.8129, 0.5055, 0.6783], ["O", 0.853, 0.7121, 0.8873], ["Ho", 0.7983, 0.6742, 0.8047], ["O", 0.9247, 0.3073, 0.9084], ["O", 0.1653, 0.3484, 0.6458], ["O", 0.7059, 0.2187, 0.7589], ["O", 0.4921, 0.8541, 0.8446], ["O", 0.1427, 0.5536, 0.8579], ["Ho", 0.3382, 0.6367, 0.7397], ["O", 0.6454, 0.3303, 0.963], ["Ho", 0.981, 0.1393, 0.9296], ["Zr", 0.5634, 0.19, 0.6825], ["O", 0.8073, 0.6627, 0.7079], ["O", 0.6111, 0.4412, 0.8142], ["O", 0.5009, 0.5189, 0.9631]]}, "structure_after_r2scan": {"lattice_angstrom": [[9.228, 5.328, 0.0], [-9.228, 5.328, 0.0], [0.0, 0.0, 44.949]], "sites_fractional": [["Si", 0.9974, 0.4938, 0.6098], ["Si", 0.1674, 0.8312, 0.6104], ["Si", 0.9961, 0.9952, 0.6104], ["Si", 0.1668, 0.3334, 0.6091], ["Si", 0.3381, 0.6665, 0.6093], ["Si", 0.3376, 0.1678, 0.6107], ["Si", 0.5021, 0.4993, 0.6104], ["Si", 0.6685, 0.8307, 0.6095], ["Si", 0.5014, 0.001, 0.6096], ["Si", 0.6676, 0.3301, 0.61], ["Si", 0.8322, 0.6613, 0.6104], ["Si", 0.8326, 0.1622, 0.6103], ["C", 0.167, 0.6637, 0.5968], ["C", 0.3333, 0.999, 0.5964], ["C", 0.1672, 0.1641, 0.5972], ["C", 0.3352, 0.4995, 0.5956], ["C", 0.5022, 0.8342, 0.596], ["C", 0.5019, 0.3322, 0.5962], ["C", 0.6684, 0.6647, 0.5959], ["C", 0.8335, 0.9976, 0.5956], ["C", 0.6675, 0.1651, 0.5958], ["C", 0.8333, 0.4969, 0.5961], ["C", 0.9999, 0.8298, 0.5967], ["C", 0.9988, 0.3303, 0.5956], ["Si", 0.1664, 0.6659, 0.5541], ["Si", 0.3332, 1.0, 0.554], ["Si", 0.1668, 0.1659, 0.5543], ["Si", 0.3338, 0.5001, 0.5538], ["Si", 0.5006, 0.8337, 0.5538], ["Si", 0.5002, 0.333, 0.554], ["Si", 0.6671, 0.6663, 0.5539], ["Si", 0.8334, 0.9996, 0.5538], ["Si", 0.6668, 0.1664, 0.5538], ["Si", 0.833, 0.4993, 0.5539], ["Si", 0.9996, 0.8325, 0.5542], ["Si", 0.9994, 0.3327, 0.5538], ["C", 0.1667, 0.5, 0.5398], ["C", 0.3333, 0.8333, 0.5398], ["C", 0.1667, 1.0, 0.5398], ["C", 0.3333, 0.3333, 0.5398], ["C", 0.5, 0.6667, 0.5398], ["C", 0.5, 0.1667, 0.5398], ["C", 0.6667, 0.5, 0.5398], ["C", 0.8333, 0.8333, 0.5398], ["C", 0.6667, 1.0, 0.5398], ["C", 0.8333, 0.3333, 0.5398], ["C", 0.0, 0.6667, 0.5398], ["C", 0.0, 0.1667, 0.5398], ["Si", 0.1667, 0.5, 0.4976], ["Si", 0.3333, 0.8333, 0.4976], ["Si", 0.1667, 1.0, 0.4976], ["Si", 0.3333, 0.3333, 0.4976], ["Si", 0.5, 0.6667, 0.4976], ["Si", 0.5, 0.1667, 0.4976], ["Si", 0.6667, 0.5, 0.4976], ["Si", 0.8333, 0.8333, 0.4976], ["Si", 0.6667, 1.0, 0.4976], ["Si", 0.8333, 0.3333, 0.4976], ["Si", 0.0, 0.6667, 0.4976], ["Si", 0.0, 0.1667, 0.4976], ["C", 0.1667, 0.6667, 0.4836], ["C", 0.3333, 0.0, 0.4836], ["C", 0.1667, 0.1667, 0.4836], ["C", 0.3333, 0.5, 0.4836], ["C", 0.5, 0.8333, 0.4836], ["C", 0.5, 0.3333, 0.4836], ["C", 0.6667, 0.6667, 0.4836], ["C", 0.8333, 0.0, 0.4836], ["C", 0.6667, 0.1667, 0.4836], ["C", 0.8333, 0.5, 0.4836], ["C", 0.0, 0.8333, 0.4836], ["C", 0.0, 0.3333, 0.4836], ["Si", 0.1667, 0.6667, 0.4416], ["Si", 0.3333, 0.0, 0.4416], ["Si", 0.1667, 0.1667, 0.4416], ["Si", 0.3333, 0.5, 0.4416], ["Si", 0.5, 0.8333, 0.4416], ["Si", 0.5, 0.3333, 0.4416], ["Si", 0.6667, 0.6667, 0.4416], ["Si", 0.8333, 0.0, 0.4416], ["Si", 0.6667, 0.1667, 0.4416], ["Si", 0.8333, 0.5, 0.4416], ["Si", 0.0, 0.8333, 0.4416], ["Si", 0.0, 0.3333, 0.4416], ["C", 1.0, 0.5, 0.4277], ["C", 0.1667, 0.8333, 0.4277], ["C", 0.0, 0.0, 0.4277], ["C", 0.1667, 0.3333, 0.4277], ["C", 0.3333, 0.6667, 0.4277], ["C", 0.3333, 0.1667, 0.4277], ["C", 0.5, 0.5, 0.4277], ["C", 0.6667, 0.8333, 0.4277], ["C", 0.5, 1.0, 0.4277], ["C", 0.6667, 0.3333, 0.4277], ["C", 0.8333, 0.6667, 0.4277], ["C", 0.8333, 0.1667, 0.4277], ["Si", 1.0, 0.5, 0.3856], ["Si", 0.1667, 0.8333, 0.3856], ["Si", 0.0, 0.0, 0.3856], ["Si", 0.1667, 0.3333, 0.3856], ["Si", 0.3333, 0.6667, 0.3856], ["Si", 0.3333, 0.1667, 0.3856], ["Si", 0.5, 0.5, 0.3856], ["Si", 0.6667, 0.8333, 0.3856], ["Si", 0.5, 1.0, 0.3856], ["Si", 0.6667, 0.3333, 0.3856], ["Si", 0.8333, 0.6667, 0.3856], ["Si", 0.8333, 0.1667, 0.3856], ["C", 0.1667, 0.6667, 0.3716], ["C", 0.3333, 0.0, 0.3716], ["C", 0.1667, 0.1667, 0.3716], ["C", 0.3333, 0.5, 0.3716], ["C", 0.5, 0.8333, 0.3716], ["C", 0.5, 0.3333, 0.3716], ["C", 0.6667, 0.6667, 0.3716], ["C", 0.8333, 0.0, 0.3716], ["C", 0.6667, 0.1667, 0.3716], ["C", 0.8333, 0.5, 0.3716], ["C", 0.0, 0.8333, 0.3716], ["C", 0.0, 0.3333, 0.3716], ["H", 0.1667, 0.6667, 0.3478], ["H", 0.3333, 0.0, 0.3478], ["H", 0.1667, 0.1667, 0.3478], ["H", 0.3333, 0.5, 0.3478], ["H", 0.5, 0.8333, 0.3478], ["H", 0.5, 0.3333, 0.3478], ["H", 0.6667, 0.6667, 0.3478], ["H", 0.8333, 0.0, 0.3478], ["H", 0.6667, 0.1667, 0.3478], ["H", 0.8333, 0.5, 0.3478], ["H", 0.0, 0.8333, 0.3478], ["H", 0.0, 0.3333, 0.3478], ["Si", 0.0001, 0.5022, 0.9978], ["Si", 0.1633, 0.8362, 0.9998], ["Si", 0.9994, 0.9988, 0.9982], ["Si", 0.1633, 0.3351, 0.998], ["Si", 0.3338, 0.6694, 0.9989], ["Si", 0.332, 0.1679, 0.9984], ["Si", 0.4953, 0.4973, 0.9999], ["Si", 0.6675, 0.8366, 0.0091], ["Si", 0.5013, 0.0078, 0.9994], ["Si", 0.6663, 0.3366, 0.9992], ["Si", 0.8294, 0.6684, 0.9985], ["Si", 0.8282, 0.1671, 0.9982], ["C", 0.1677, 0.6696, 0.0128], ["C", 0.3321, 0.0017, 0.0135], ["C", 0.1643, 0.1679, 0.0125], ["C", 0.3308, 0.5017, 0.0131], ["C", 0.4995, 0.8372, 0.0136], ["C", 0.4984, 0.3344, 0.0138], ["C", 0.6626, 0.6658, 0.0141], ["C", 0.8351, 0.0033, 0.0137], ["C", 0.6663, 0.1695, 0.014], ["C", 0.834, 0.5039, 0.0128], ["C", 0.9966, 0.8336, 0.0137], ["C", 0.9968, 0.3334, 0.0126], ["Si", 0.1665, 0.6665, 0.0552], ["Si", 0.3333, 0.001, 0.0554], ["Si", 0.1664, 0.1666, 0.0549], ["Si", 0.3317, 0.4995, 0.0554], ["Si", 0.499, 0.8338, 0.0568], ["Si", 0.499, 0.3329, 0.0555], ["Si", 0.666, 0.6655, 0.0569], ["Si", 0.8348, 0.0016, 0.0566], ["Si", 0.6668, 0.1679, 0.0556], ["Si", 0.8342, 0.5008, 0.055], ["Si", 0.9999, 0.8333, 0.0555], ["Si", 0.999, 0.3334, 0.0549], ["C", 0.1667, 0.5, 0.0699], ["C", 0.3333, 0.8333, 0.0699], ["C", 0.1667, 1.0, 0.0699], ["C", 0.3333, 0.3333, 0.0699], ["C", 0.5, 0.6667, 0.0699], ["C", 0.5, 0.1667, 0.0699], ["C", 0.6667, 0.5, 0.0699], ["C", 0.8333, 0.8333, 0.0699], ["C", 0.6667, 1.0, 0.0699], ["C", 0.8333, 0.3333, 0.0699], ["C", 0.0, 0.6667, 0.0699], ["C", 0.0, 0.1667, 0.0699], ["Si", 0.1667, 0.5, 0.112], ["Si", 0.3333, 0.8333, 0.112], ["Si", 0.1667, 1.0, 0.112], ["Si", 0.3333, 0.3333, 0.112], ["Si", 0.5, 0.6667, 0.112], ["Si", 0.5, 0.1667, 0.112], ["Si", 0.6667, 0.5, 0.112], ["Si", 0.8333, 0.8333, 0.112], ["Si", 0.6667, 1.0, 0.112], ["Si", 0.8333, 0.3333, 0.112], ["Si", 0.0, 0.6667, 0.112], ["Si", 0.0, 0.1667, 0.112], ["C", 0.1667, 0.6667, 0.1261], ["C", 0.3333, 0.0, 0.1261], ["C", 0.1667, 0.1667, 0.1261], ["C", 0.3333, 0.5, 0.1261], ["C", 0.5, 0.8333, 0.1261], ["C", 0.5, 0.3333, 0.1261], ["C", 0.6667, 0.6667, 0.1261], ["C", 0.8333, 0.0, 0.1261], ["C", 0.6667, 0.1667, 0.1261], ["C", 0.8333, 0.5, 0.1261], ["C", 0.0, 0.8333, 0.1261], ["C", 0.0, 0.3333, 0.1261], ["Si", 0.1667, 0.6667, 0.1681], ["Si", 0.3333, 0.0, 0.1681], ["Si", 0.1667, 0.1667, 0.1681], ["Si", 0.3333, 0.5, 0.1681], ["Si", 0.5, 0.8333, 0.1681], ["Si", 0.5, 0.3333, 0.1681], ["Si", 0.6667, 0.6667, 0.1681], ["Si", 0.8333, 0.0, 0.1681], ["Si", 0.6667, 0.1667, 0.1681], ["Si", 0.8333, 0.5, 0.1681], ["Si", 0.0, 0.8333, 0.1681], ["Si", 0.0, 0.3333, 0.1681], ["C", 1.0, 0.5, 0.1819], ["C", 0.1667, 0.8333, 0.1819], ["C", 0.0, 0.0, 0.1819], ["C", 0.1667, 0.3333, 0.1819], ["C", 0.3333, 0.6667, 0.1819], ["C", 0.3333, 0.1667, 0.1819], ["C", 0.5, 0.5, 0.1819], ["C", 0.6667, 0.8333, 0.1819], ["C", 0.5, 1.0, 0.1819], ["C", 0.6667, 0.3333, 0.1819], ["C", 0.8333, 0.6667, 0.1819], ["C", 0.8333, 0.1667, 0.1819], ["Si", 1.0, 0.5, 0.2241], ["Si", 0.1667, 0.8333, 0.2241], ["Si", 0.0, 0.0, 0.2241], ["Si", 0.1667, 0.3333, 0.2241], ["Si", 0.3333, 0.6667, 0.2241], ["Si", 0.3333, 0.1667, 0.2241], ["Si", 0.5, 0.5, 0.2241], ["Si", 0.6667, 0.8333, 0.2241], ["Si", 0.5, 1.0, 0.2241], ["Si", 0.6667, 0.3333, 0.2241], ["Si", 0.8333, 0.6667, 0.2241], ["Si", 0.8333, 0.1667, 0.2241], ["C", 0.1667, 0.6667, 0.2381], ["C", 0.3333, 0.0, 0.2381], ["C", 0.1667, 0.1667, 0.2381], ["C", 0.3333, 0.5, 0.2381], ["C", 0.5, 0.8333, 0.2381], ["C", 0.5, 0.3333, 0.2381], ["C", 0.6667, 0.6667, 0.2381], ["C", 0.8333, 0.0, 0.2381], ["C", 0.6667, 0.1667, 0.2381], ["C", 0.8333, 0.5, 0.2381], ["C", 0.0, 0.8333, 0.2381], ["C", 0.0, 0.3333, 0.2381], ["H", 0.1667, 0.6667, 0.2619], ["H", 0.3333, 0.0, 0.2619], ["H", 0.1667, 0.1667, 0.2619], ["H", 0.3333, 0.5, 0.2619], ["H", 0.5, 0.8333, 0.2619], ["H", 0.5, 0.3333, 0.2619], ["H", 0.6667, 0.6667, 0.2619], ["H", 0.8333, 0.0, 0.2619], ["H", 0.6667, 0.1667, 0.2619], ["H", 0.8333, 0.5, 0.2619], ["H", 0.0, 0.8333, 0.2619], ["H", 0.0, 0.3333, 0.2619], ["Ho", 0.9361, 0.1143, 0.8019], ["O", 0.828, 0.6478, 0.6474], ["O", 0.8126, 0.5275, 0.7665], ["O", 0.1709, 0.8292, 0.6474], ["O", 0.3213, 0.7782, 0.7038], ["Ho", 0.7044, 0.9916, 0.7446], ["O", 0.3841, 0.5699, 0.9086], ["O", 0.1562, 0.842, 0.9634], ["O", 0.0069, 0.9614, 0.8973], ["O", 0.6182, 0.6507, 0.8451], ["Ho", 0.3472, 0.5635, 0.8606], ["O", 0.146, 0.2623, 0.9059], ["O", 0.5707, 0.0485, 0.707], ["O", 0.9062, 0.3086, 0.8045], ["Ho", 0.1539, 0.1222, 0.7408], ["O", 0.1516, 0.1316, 0.8031], ["O", 0.4496, 0.5539, 0.7163], ["O", 0.3702, 0.2927, 0.756], ["O", 0.7249, 0.8797, 0.9131], ["O", 0.1541, 0.203, 0.6969], ["O", 0.1225, 0.7148, 0.907], ["O", 0.6688, 0.8272, 0.6458], ["Ho", 0.9728, 0.789, 0.9303], ["O", 0.0158, 0.5084, 0.962], ["O", 0.696, 0.8752, 0.7064], ["O", 0.8148, 0.1472, 0.9623], ["Ho", 0.5303, 0.8624, 0.6768], ["Ho", 0.022, 0.6901, 0.8625], ["Ho", 0.3772, 0.3666, 0.8025], ["Ho", 0.1516, 0.1439, 0.8661], ["O", 0.7415, 0.927, 0.7896], ["Ho", 0.5557, 0.7002, 0.9377], ["O", 0.502, 0.0063, 0.9632], ["Ho", 0.9926, 0.2721, 0.6787], ["O", 0.3435, 0.358, 0.8528], ["O", 0.3074, 0.5332, 0.8055], ["Ho", 0.5819, 0.4853, 0.7387], ["O", 0.5011, 0.4988, 0.6461], ["Ho", 0.8857, 0.3527, 0.7499], ["O", 0.8337, 0.1584, 0.6462], ["Ho", 0.357, 0.3288, 0.9313], ["O", 0.503, 0.0105, 0.6466], ["O", 0.3381, 0.0812, 0.7082], ["Ho", 0.6412, 0.1932, 0.93], ["O", 0.3324, 0.171, 0.9624], ["Ho", 0.8055, 0.8448, 0.8687], ["O", 0.8086, 0.6788, 0.9631], ["Ho", 0.8144, 0.8084, 0.6795], ["Ho", 0.4414, 0.9819, 0.8573], ["O", 0.6701, 0.3261, 0.647], ["O", 0.5748, 0.5888, 0.7815], ["O", 0.409, 0.0503, 0.8017], ["O", 0.8361, 0.4896, 0.844], ["Ho", 0.1033, 0.45, 0.9261], ["Ho", 0.319, 0.8459, 0.9346], ["Zr", 0.1833, 0.9469, 0.809], ["Ho", 0.4149, 0.0089, 0.748], ["O", 0.9913, 0.489, 0.6472], ["O", 0.9361, 0.1138, 0.8515], ["Ho", 0.8879, 0.2966, 0.8598], ["Ho", 0.9855, 0.7197, 0.7377], ["O", 0.2371, 0.9936, 0.8533], ["O", 0.4685, 0.998, 0.9037], ["O", 0.1794, 0.4871, 0.6955], ["O", 0.9856, 0.9804, 0.6471], ["O", 0.9409, 0.8209, 0.8298], ["O", 0.3605, 0.693, 0.962], ["O", 0.4653, 0.8307, 0.7605], ["Ho", 0.6265, 0.4591, 0.8678], ["O", 0.5327, 0.3199, 0.9052], ["O", 0.0082, 0.9102, 0.7124], ["O", 0.5941, 0.3562, 0.7001], ["O", 0.1372, 0.7412, 0.8178], ["O", 0.9477, 0.167, 0.7512], ["O", 0.349, 0.1696, 0.6482], ["Zr", 0.1715, 0.6508, 0.6724], ["O", 0.9853, 0.9872, 0.962], ["Ho", 0.3398, 0.4097, 0.679], ["O", 0.0124, 0.6417, 0.6971], ["Ho", 0.1057, 0.5344, 0.8068], ["O", 0.6564, 0.1604, 0.8487], ["O", 0.8551, 0.3475, 0.7025], ["Ho", 0.1625, 0.0078, 0.6754], ["O", 0.347, 0.6786, 0.6463], ["O", 0.1694, 0.9225, 0.7619], ["O", 0.0953, 0.5541, 0.7577], ["Ho", 0.5266, 0.7515, 0.802], ["Ho", 0.6453, 0.2371, 0.806], ["O", 0.1671, 0.3436, 0.9614], ["Zr", 0.8029, 0.4865, 0.6798], ["O", 0.8242, 0.665, 0.8889], ["Ho", 0.7604, 0.6108, 0.8077], ["O", 0.8803, 0.2818, 0.908], ["O", 0.1653, 0.3417, 0.6451], ["O", 0.6582, 0.1678, 0.7609], ["O", 0.4451, 0.7904, 0.844], ["O", 0.1103, 0.5023, 0.8582], ["Ho", 0.308, 0.6216, 0.7356], ["O", 0.6643, 0.3341, 0.9638], ["Ho", 0.9279, 0.0891, 0.9268], ["Zr", 0.5162, 0.1648, 0.6796], ["O", 0.7753, 0.626, 0.7096], ["O", 0.5788, 0.3862, 0.8186], ["O", 0.4945, 0.5047, 0.9633]]}, "definitions": "The barrier for holes is the channel's valence edge less the insulator's, and that for electrons is the insulator's conduction edge less the channel's. By our own rule, the glass's valence edge passes over one filled level for every 20 anions, which in oxides usually puts it 0.2 to 0.7 eV under the highest, and with nitrogen can put it further. Its conduction edge passes over up to as many empty levels that are spread over fewer than ten atoms.", "run_times": ["r²SCAN and HSE06 on the channel's crystal in our DFT code (8 atoms): 8 s on 16 vCPUs (Intel Xeon).", "melt, quench and vibrations of the glass with PET-MAD, 6 runs (97 atoms): 1,484 to 1,736 s each on 4 vCPUs (AMD EPYC).", "r²SCAN relaxation of the glass in our DFT code, 6 runs (97 atoms): 338 to 643 s each on 16 vCPUs (AMD EPYC, Intel Xeon).", "levels of the glass in our DFT code, once with HSE06 and twice with dielectric-dependent PBE0, 6 runs (97 atoms): 226 to 425 s each on 16 vCPUs (AMD EPYC, Intel Xeon).", "melt and quench of the insulator on the channel with PET-MAD, 10 runs (272 atoms): 671 to 1,407 s each on 16 vCPUs (AMD EPYC, Intel Xeon).", "r²SCAN relaxation of the stack in our DFT code, 10 runs (368 atoms): 283 to 632 s each on 16 vCPUs (AMD EPYC, Intel Xeon)."]}